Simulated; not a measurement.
{"formula": "MgZnTe2", "space_group": "I-42d", "property": "point defect", "of": {"defect": "Mg on Zn's site"}, "method": {"name": "r²SCAN+rVV10 supercell at one k-point, searched from several starting structures in PBEsol, corrected for its size, and set against HSE06's band edges", "program": "VASP 6.6.1, with our DFT code for the band edges and the permittivity, and pydefect 0.10.1 for the correction", "known_error": "This sort of defect wasn't checked systematically, but donors' levels deeper than 0.1 eV were 0.4 eV from measured ones on average, and anion vacancies' 0.6 eV; formation energies were 0.5 eV off for Schottky and Frenkel pairs, nearly all in halides, and a like calculation of neutral oxygen vacancies was 0.8 eV off."}, "notes": ["Charges from +2 to −2 were calculated, in a supercell of 48 atoms whose images lie 11.7 Å apart. There, at one mean-value k-point, away from Γ, VASP relaxed 13 defect structures with PBEsol, and then, with r²SCAN+rVV10, the best at each charge that the defect held. A relaxation stops, often at its first step in the second functional, once it is predicted to gain under 4 meV more in the first or 8 meV in the second, and that gain is counted. One that runs out of steps may have up to 50 meV left. The size correction (after Kumagai and Oba) uses a static permittivity of 8.6 to 8.7 by axis.", "An electron that might trap itself beside it wasn't sought. Only the nearest neighbours are listed, so longer bonds may be left out.", "The remaining notes are on the crystal's structure and ground state.", "The gap in r²SCAN+rVV10 is typically 20 to 30% too narrow, by our tests.", "With spin–orbit coupling a gap in r²SCAN+rVV10 is usually too narrow, so it needn't be nearer the real one than the gap without."], "caution": "Some of these results are doubtful; see the notes after them.", "structure": {"cell": {"a": 6.289, "c": 12.42}, "sites": [["Mg", "4a", 0, 0, 0], ["Zn", "4b", 0, 0, 0.5], ["Te", "8d", 0.2686, 0.25, 0.125]], "relaxed_in": "r²SCAN+rVV10", "starting_structure": "a calculated one from the Alexandria database"}, "values": {"stable_charges": null, "transition_levels": null, "formation_energy_with_fermi_level_at_valence_band_top_eV": null, "formation_energy_with_fermi_level_in_mid_gap_eV": null}, "ground_state": {"method": "r²SCAN+rVV10", "program": "our DFT code", "energy_above_hull_meV_per_atom": 16, "magnetic_order": "none"}, "notes_on_the_results": {"notes": ["The band edges are HSE06's, by our DFT code, 2.8 eV apart. Aligned by the mean electrostatic potential, HSE06's valence-band top lies 0.27 eV below r²SCAN+rVV10's, and its conduction-band bottom 0.09 eV above r²SCAN+rVV10's, whose gap is 2.43 eV with the supercell's settings. These values leave out spin–orbit coupling, which narrows the ground state's gap by 0.26 eV. Unless it is said below, a deep level stays put while those edges move, so its depth changes by that edge's shift.", "The defect's levels aren't settled, since at a charge of −2 the whole cell rearranged. Started from the same rearrangement, the perfect supercell gains nothing that matters in PBEsol, so the rearrangement is the defect's own, and reaches too far for this cell.", "The study goes on without counting those runs of the defect, so none of the numbers below is settled. That leaves no calculated state at a charge of −2, though one there may be stable. It may lie far lower, so any formation energy below may be far too high, and any charge beyond those that were calculated is a guess. The states that are counted give no level in the gap.", "At a charge of 0, it has 4 Te at 2.77 Å, where Zn had 4 Te at 2.65 Å.", "Formation energy, not settled: 0.00 eV with the Fermi level in mid-gap (0.00 eV at the valence-band top and 0.00 eV at the conduction-band bottom), under the conditions of growth that favour the defect most, with chemical potentials, counted from the elements at 0 K, of −0.99 eV for Mg and 0.00 eV for Zn, in equilibrium with solid MgTe from the Materials Project and solid ZnTe from the Materials Project. These energies put the crystal 16 meV per atom above its competing phases of other formulas, which is within the functional's error, so it is taken as level with them, which narrows the chemical potentials' range or fixes them.", "At a charge of −2 at least one starting structure didn't settle, or rearranged the whole cell, and is left out.", "These further numbers aren't settled. A state at a charge of −2 isn't counted, since the whole cell rearranged. If it is counted, then by r²SCAN+rVV10's own states, at +2, 0 and −2, the uncounted state at a charge of −2 misses being stable by 0.20 eV."]}, "run_times": {"this_property": ["Our DFT code, r²SCAN single point, 2 runs (8 atoms): 8 s (36 k-points) and 10 s (147 k-points) on 4 vCPUs (AMD EPYC).", "Our DFT code, r²SCAN single point with band energies, 3 runs (8 atoms): from 8 s (36 k-points, bands at 3 k-points) to 14 s (36 k-points, bands at 39 k-points) on 4 vCPUs (AMD EPYC), summing to 34 s.", "Our DFT code, HSE06 single point with band energies (8 atoms, 75 k-points, bands at 3 k-points): 77 s on 16 vCPUs (AMD EPYC).", "Our DFT code, r²SCAN DFPT Γ-point phonons, permittivity and Born charges with their ground state (8 atoms, 75 k-points, further k-points of its own for the field's response): 46 s on 16 vCPUs (AMD EPYC).", "pydefect, finite-size charge corrections, 15 runs: 2 to 3 s each on 4 vCPUs (Intel Xeon), summing to 38 s.", "Its runs, timed or not, include those on the perfect crystal, and any on an element, but not those behind its hull of competing phases."]}}